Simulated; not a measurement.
{"formula": "BaGa4O7", "space_group": "Pmn2_1", "property": "point defect", "of": {"defect": "K on Ba's site"}, "method": {"name": "DD-RSH-CAM supercell at one k-point, with the atoms held where r²SCAN left them after a search in PBEsol, and corrected for its size", "program": "VASP 6.6.1, with our DFT code for the band gap and the permittivities, and pydefect 0.10.1 for the correction", "known_error": "Four deep acceptors' levels were 0.4 to 1.2 eV deeper than measured."}, "notes": ["Charges from +1 to −1 were calculated, in a supercell of 96 atoms whose images lie 10.5 Å apart. There, at one mean-value k-point, away from Γ, VASP relaxed ten defect structures with PBEsol, and then, with r²SCAN, the best at each charge that the defect held. A relaxation stops, often at its first step in the second functional, once it is predicted to gain under 4 meV more in the first or 8 meV in the second, and that gain is counted. One that runs out of steps may have up to 50 meV left. The size correction (after Kumagai and Oba) uses a static permittivity of 10.8 to 15.2 by axis.", "VASP then ran DD-RSH-CAM on four of the defect's structures and on the perfect cell, with the atoms held. Those are the states that were stable in r²SCAN or might become so, and the hybrid hasn't tested any other charge. The valence-band top is the perfect cell's highest level, moved by r²SCAN's step from its k-point to the true top, and the gap of 6.5 eV is DD-RSH-CAM's by our DFT code. DD-RSH-CAM's share of exact exchange falls from 100% at short range to 30% at long range, which is the inverse of the crystal's electronic permittivity, and is half way between at 0.4 Å.", "This K has no valence electron left to give once the defect's charge is −1, so at +1 the further holes are on the host's atoms. Only the nearest neighbours are listed, so longer bonds may be left out.", "The remaining notes are on the crystal's structure and ground state.", "The gap in r²SCAN is typically 20 to 30% too narrow, by our tests."], "caution": "Some of these results are doubtful; see the notes after them.", "structure": {"cell": {"a": 13.109, "b": 5.237, "c": 4.985}, "sites": [["Ba", "2a", 0, 0.1772, 0], ["Ga", "4b", 0.1172, 0.6782, 0.4955], ["Ga", "4b", 0.249, 0.1871, 0.4841], ["O", "2a", 0, 0.8244, 0.3799], ["O", "4b", 0.1265, 0.7232, 0.8597], ["O", "4b", 0.1282, 0.3399, 0.4109], ["O", "4b", 0.2319, 0.8505, 0.3551]], "relaxed_in": "r²SCAN", "starting_structure": "a calculated one from the Alexandria database"}, "values": {"host_band_gap_eV": 6.49, "stable_charges": [1, 0, -1], "further_charges_may_be_stable": true, "transition_levels": [{"charges": "+1/0", "above_valence_band_eV": 0.16, "below_conduction_band_eV": 6.33}, {"charges": "0/-1", "above_valence_band_eV": 2.47, "below_conduction_band_eV": 4.02}]}, "ground_state": {"method": "r²SCAN", "program": "our DFT code", "energy_above_hull_meV_per_atom": 37, "magnetic_order": "none"}, "notes_on_the_results": {"notes": ["As the Fermi level rises through the gap, the defect's charge goes from +1 to 0, then −1. (+1/0) lies 0.16 eV above the valence-band top and 6.33 eV below the conduction-band bottom. (0/−1) lies 2.47 eV above the valence-band top and 4.02 eV below the conduction-band bottom.", "Counting from the valence-band top, the study from r²SCAN's energies, in HSE06's gap of 4.6 eV, has (0/−1) at 1.39 eV. That puts (0/−1) 3.19 eV below HSE06's conduction-band bottom. That study's energy at a charge of 0 isn't plain r²SCAN's, whose self-interaction tends to spread a carrier. The trapped hole's energy is taken from its orbital, as calculated in the same structure without that carrier.", "At a charge of −1, it has 4 O at 2.73 to 3.32 Å, where Ba had 6 O at 2.65 to 3.38 Å (of which 2 O are now 3.35 Å away). At a charge of 0, with one unpaired electron and 88% of the atoms' spin on one O, it has 5 O at 2.80 to 3.08 Å, where Ba had 5 O at 2.65 to 2.98 Å (of which 2 O are now 3.47 Å away), and lies 0.3 Å off the site. At a charge of +1, it has 6 O at 2.67 to 3.19 Å, where Ba had 6 O at 2.65 to 3.38 Å (of which 2 O are now 3.36 to 3.46 Å away), and lies 0.5 Å off the site, and one O atom has moved 1.4 Å off its site, and two O have formed a bond of 1.53 Å.", "At a charge of +1, DD-RSH-CAM leaves a force of 1.9 eV/Å, net of any in the perfect cell, on an atom, so that state might gain up to some tenths of an eV by relaxing. With self-interaction taken out, the study in r²SCAN traps a hole 1.39 eV from the valence-band top, at a charge of 0. Methods can differ by half an eV or more on such a carrier, even on one structure.", "No starting structure put a second hole into the first one's distortion, so a state with two may lie lower than any here, which would deepen its level or add one.", "In the study in r²SCAN, the last hole at a charge of +1 is bound hardly more deeply, if at all, than one that traps itself in the perfect crystal, which gains 0.92 eV with its self-interaction avoided. So it may belong or pass to the host, and that charge may not be stable. In our tests on nine oxides of Zn, Cd or main-group metals, DD-RSH-CAM's gap was always wider than the measured one, by 0.7 eV on average. So this gap may be too wide, and levels may lie nearer one edge or both than is given.", "The remaining notes are on the crystal's structure and ground state.", "The crystal lies 37 meV per atom above another structure of this formula, one built by analogy with a form of BaFe₄O₇, in space group P6_3/m."]}, "run_times": {"this_property": ["Our DFT code, r²SCAN DFPT permittivity and Born charges with their ground state (24 atoms, 32 k-points, further k-points of its own for the field's response): 42 s on 16 vCPUs (AMD EPYC).", "Our DFT code, RPA@r²SCAN dielectric matrix at one q-point with its ground state (24 atoms, 4 k-points, 1,428 empty bands, 150 eV screening cutoff): 1.9 min on 16 vCPUs (AMD EPYC).", "Our DFT code, DD-RSH-CAM single point (24 atoms, 18 k-points): 2.1 min on 16 vCPUs (Intel Xeon).", "Our DFT code, r²SCAN single point (24 atoms, 32 k-points): 17 s on 4 vCPUs (AMD EPYC).", "Our DFT code, HSE06 single point (24 atoms, 18 k-points): 84 s on 16 vCPUs (AMD EPYC).", "Our DFT code, r²SCAN single point with band energies (24 atoms, 64 k-points, bands at 4 k-points): 24 s on 4 vCPUs (AMD EPYC).", "Our DFT code, r²SCAN DFPT Γ-point phonons, permittivity and Born charges with their ground state (24 atoms, 32 k-points, further k-points of its own for the field's response): 2.0 min on 16 vCPUs (AMD EPYC).", "pydefect, finite-size charge corrections, 22 runs: 2 to 5 s each on 4 vCPUs (AMD EPYC), summing to 70 s.", "Its runs, timed or not, include those on the perfect crystal, and the semilocal search for the defect's structures."]}}